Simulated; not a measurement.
{"formula": "C4H4Cl6Ga2N2", "space_group": "P2_1/c", "property": "spin–orbit splittings at the band edges", "method": {"name": "r²SCAN with spin–orbit coupling", "program": "dft", "known_error": "In our tests on 11 semiconductors with no atom heavier than tellurium, r²SCAN's split-off energies were typically 5% under the measured ones (in Carrier and Wei, arXiv:cond-mat/0403409), while its gaps are usually too narrow, and its spin splittings have had only one test against measurement (Sakano et al., arXiv:1205.3005)."}, "notes": ["The bands, and so the gap, were made self-consistent with spin–orbit coupling, with no atom moved.", "The crystal has an inversion, which with time reversal keeps every level twofold, so no band's spins are split.", "Coordinates of k are in the reciprocal axes of the conventional cell.", "The remaining notes are on the crystal's structure and ground state.", "In a crystal of molecules, the gap in r²SCAN+rVV10 was typically 35 to 45% narrower than by G₀W₀ in our tests."], "values": {"r²SCAN_gap_without_the_coupling_eV": 3.02, "r²SCAN_gap_with_the_coupling_eV": 3.01, "valence_top_at": "Γ", "conduction_bottom_at": "near k = (0, 0, 0.42)", "valence_spin_splitting_meV": 0, "valence_spin_splitting_coefficient_α_eV_Å": 0, "conduction_spin_splitting_meV": 0, "conduction_spin_splitting_coefficient_α_eV_Å": 0}, "structure": {"cell": {"a": 6.642, "b": 15.238, "c": 7.24, "beta": 118.69}, "sites": [["Ga", "4e", 0.247, 0.1295, 0.2817], ["C", "4e", 0.0594, 0.0834, 0.5646], ["C", "4e", 0.0463, 0.5313, 0.8507], ["N", "4e", 0.1037, 0.0515, 0.416], ["H", "4e", 0.1082, 0.1506, 0.6154], ["H", "4e", 0.0871, 0.5563, 0.7326], ["Cl", "4e", 0.0548, 0.6852, 0.4761], ["Cl", "4e", 0.4166, 0.036, 0.1787], ["Cl", "4e", 0.4645, 0.2157, 0.5308]], "relaxed_in": "r²SCAN+rVV10", "starting_structure": "a measured one from the Crystallography Open Database"}, "ground_state": {"method": "r²SCAN+rVV10", "program": "dft", "energy_above_hull_meV_per_atom": 150, "magnetic_order": "none"}, "notes_on_the_results": {"notes": ["Without the coupling, neither edge is a threefold level that lies clear of the other bands, so no split-off energy is given."]}, "run_times": {"this_property": ["r²SCAN single point (36 atoms, 16 k-points): 25 s on 4 vCPUs (Intel Xeon).", "r²SCAN single point (36 atoms, 60 k-points): 14 s on 16 vCPUs (AMD EPYC).", "r²SCAN single point with band energies, 2 runs (36 atoms, 16 k-points): 19 s (bands at 20 k-points) and 50 s (bands at 55 k-points) on 16 vCPUs (Intel Xeon).", "r²SCAN+SOC single point with band energies (36 atoms, 16 k-points, with a search for the band edges over many further k-points): 43 s on 16 vCPUs (Intel Xeon).", "Together these used 35 vCPU-minutes."]}}